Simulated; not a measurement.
{"formula": "Ti5VMn4", "space_group": "P4/mmm", "property": "optical response and colour of a metal", "method": {"name": "r²SCAN", "program": "dft", "known_error": "In our tests on 21 metals, its reflectance near 633 nm missed the measured one by 4 percentage points in the median, but by 19 to 28 in copper, TiN and AuAl₂, and in an earlier test by 38 in VN."}, "notes": ["The spectrum is that of independent particles, without local fields or spin–orbit coupling. The free electrons' damping isn't calculated, but taken as 0.1 eV. The transitions between bands are smeared by 0.1 eV, and their lifetimes, which would smooth peaks and dips, are left out.", "A reflectance is a flat surface's at normal incidence, and the colour is that of its mirror reflection in daylight. They and ε are means over polarisations. The film is free-standing and has that mean ε, and the sunlight is AM1.5G. The sphere is far smaller than the wavelength, and a value for a range is a mean over photon energy. The dip is the lowest clear local minimum from 390 to 750 nm, and its place is only rough.", "These are the figures of the magnetic order that is given, and can change much with that order. The plasma energy and colour can be far off if the moments are false.", "The lowest plasmon is taken as the first energy at which ε₁ rises through zero with an ε₂ under 2, or under 5 if that zero is sharp. The strongest peak of energy loss can lie far higher. Over 8 eV ε₁ often grazes zero, so the plasmon can be many eV wide, and another zero could have counted. Its energy hasn't been tested against measurement.", "The remaining notes are on the crystal's structure and ground state.", "r²SCAN can give a metal moments that are too large, or that the real one lacks, and can choose the wrong order."], "structure": {"cell": {"a": 3.112, "c": 15.252}, "sites": [["Ti", "1a", 0, 0, 0], ["Ti", "2g", 0, 0, 0.1951], ["Ti", "2g", 0, 0, 0.3948], ["V", "1d", 0.5, 0.5, 0.5], ["Mn", "2h", 0.5, 0.5, 0.0988], ["Mn", "2h", 0.5, 0.5, 0.2944]], "relaxed_in": "r²SCAN", "starting_structure": "a calculated one from the Alexandria database"}, "values": {"unscreened_plasma_energy_of_free_electrons_eV": 4.02, "least_unscreened_plasma_energy_over_polarisations_eV": 2.5, "polarisation_of_plasmon_and_onset": "across c", "lowest_plasmon_eV": 17.31, "interband_onset_eV": null, "reflectance_percent": {"450 nm": 44, "550 nm": 45, "633 nm": 47, "650 nm": 47}, "permittivity_at_633_nm": {"ε1": 3.3, "ε2": 16}, "dip_in_reflectance": {"wavelength_nm": 480, "reflectance_percent": 44}, "interband_ε2": {"0.5 eV": 74, "0.75 eV": 42, "1 eV": 27, "1.25 eV": 20, "1.5 eV": 16, "2 eV": 16, "3 eV": 19, "5 eV": 8.6}, "colour_CIELAB": {"L*": 73, "a*": 2, "b*": 1, "C*": 2}, "sunlight_absorbed_by_an_opaque_piece_percent": 44, "daylight_through_a_10_nm_film_percent": 29, "width_of_hyperbolic_range_eV": 0.0, "absorption_of_a_small_sphere_in_water_um2_per_um3": {"400 to 700 nm": 12, "700 to 1350 nm": 7.1}, "mean_interband_ε2_from_800_to_2500_nm": 32}, "ground_state": {"method": "r²SCAN", "program": "dft", "energy_above_hull_meV_per_atom": 48, "magnetic_order": "ferrimagnetic"}, "notes_on_the_results": {"notes": ["The free electrons' plasma energy is 4.02 eV (4.6 across c and 2.5 along c). The plasmon is given for light polarised across c, where the crystal conducts best. That polarisation's ε₁ first rises through zero at 1.58 eV, but with an ε₂ of 14 that is too damped to count as a plasmon. The lowest zero that is sharp, or has little loss, is the plasmon at 17.31 eV.", "Up to 8 eV, the mean ε₂ of the transitions between bands has local peaks of 22 at 3.6 eV and 4.8 at 7.2 eV. For light polarised across c, the ε₂ of the transitions between bands is already over 1 at 0.3 eV, the lowest energy that is looked at, so no onset is given. A clear window, in which it stays under 1 just above the plasmon, is looked for only where the plasmon lies under 5 eV.", "At 633 nm, depending on the polarisation, it reflects 45% across c and 51% along c, a contrast of 7 points by the unrounded values.", "The absorption of a small sphere of it in water has no strong, clear peak between 0.5 and 5 eV, but rises to 55 μm² per μm³ by 5 eV. The sphere's plasmon needs ε₁ near −3.5 and a small ε₂.", "From 3.51 eV to 3.70 eV, ε₁ is negative for one polarisation and positive for another, and that is the widest of several such stretches. But to count as hyperbolic it has to be larger in size than ε₂ in both, and no such range is 0.05 eV wide. Within that stretch it comes nearest at 3.65 eV, where ε is −1.9 + 21i across c and 2.6 + 26i along c."]}, "run_times": {"this_property": ["r²SCAN single point with independent-particle optics (10 atoms, 576 k-points, 288-point k-mesh for the optics, 167 bands, k·p interpolation between the k-points, spin-polarised): 13 min on 4 vCPUs (Intel Xeon)."]}}